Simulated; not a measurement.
{"formula": "Ba3(BO3)P", "space_group": "P6_3/mmc", "property": "point defect", "of": {"defect": "S on P's site"}, "method": {"name": "HSE06 supercell at one k-point, with the atoms held where r²SCAN left them after a search in PBEsol, and corrected for its size", "program": "VASP 6.6.1, with our DFT code for the band gap and the permittivities, and pydefect 0.10.1 for the correction", "known_error": "Twenty donors' levels were 0.13 eV from measured ones on average, but the eight deeper than 0.1 eV were 0.3 off and the worst 1.2."}, "notes": ["Charges from +1 to −1 were calculated, in a supercell of 48 atoms whose images lie 9.6 Å apart. There, at one mean-value k-point, away from Γ, VASP relaxed ten defect structures with PBEsol, and then, with r²SCAN, the best at each charge that the defect held. A relaxation stops, often at its first step in the second functional, once it is predicted to gain under 4 meV more in the first or 8 meV in the second, and that gain is counted. One that runs out of steps may have up to 50 meV left. The size correction (after Kumagai and Oba) uses a static permittivity of 14.5 to 15.4 by axis.", "Only the nearest neighbours are listed, so longer bonds may be left out.", "The remaining notes are on the crystal's structure and ground state.", "The gap in r²SCAN is typically 20 to 30% too narrow, by our tests."], "caution": "Some of these results are doubtful; see the notes after them.", "structure": {"cell": {"a": 5.515, "c": 13.615}, "sites": [["Ba", "2b", 0, 0, 0.25], ["Ba", "4f", "1/3", "2/3", 0.5989], ["B", "2c", "1/3", "2/3", 0.25], ["P", "2a", 0, 0, 0], ["O", "6h", 0.4785, 0.957, 0.25]], "relaxed_in": "r²SCAN", "starting_structure": "a measured one from the Crystallography Open Database"}, "values": {"host_band_gap_eV": 2.27, "stable_charges": [1, 0], "transition_levels": [{"charges": "+1/0", "above_valence_band_eV": null, "below_conduction_band_eV": null}]}, "ground_state": {"method": "r²SCAN", "program": "our DFT code", "energy_above_hull_meV_per_atom": 0, "magnetic_order": "none"}, "notes_on_the_results": {"notes": ["VASP then ran HSE06 on two of the defect's structures and on the perfect cell, with the atoms held. Those are the states that were stable in r²SCAN or might become so, and the hybrid hasn't tested any other charge. The valence-band top is the perfect cell's highest level, moved by r²SCAN's step from its k-point to the true top, and the gap of 2.3 eV is HSE06's by our DFT code.", "A carrier is widely spread in the hybrid. In so small a cell its exchange with itself and the size correction then make its level too deep, so that isn't settled.", "As the Fermi level rises through the gap, the defect's charge goes from +1 to 0. (+1/0) isn't settled, and came out 2.19 eV above the valence-band top and 0.08 eV below the conduction-band bottom. No negative state was found to be stable in the gap.", "Counting from the valence-band top, the study from r²SCAN's energies, in the same gap, has (+1/0) shallow, about 0.057 eV from the conduction-band bottom by a hydrogen-like model.", "At a charge of +1, it has 8 Ba at 3.47 to 3.50 Å, where P had 8 Ba at 3.40 to 3.46 Å. At a charge of 0, with one unpaired electron, it has 8 Ba at 3.46 to 3.51 Å, where P had 8 Ba at 3.40 to 3.46 Å.", "At a charge of 0 a carrier has a wide orbital, which in so small a cell gains up to 0.12 eV too much by exchange with itself, so it may be bound that much less.", "At a charge of −1 the extra electrons spread widely from each of the search's usual starting structures that settled in PBEsol, whose conduction band lies too low. So four distorted starting structures were relaxed again at a k-point where that band lies 0.16 eV higher. None gave a settled structure with those electrons localised in the gap. A DX centre isn't ruled out."]}, "run_times": {"this_property": ["Our DFT code, r²SCAN single point (16 atoms, 32 k-points): 7 s on 4 vCPUs (AMD EPYC).", "Our DFT code, HSE06 single point with band energies (16 atoms, 32 k-points, bands at 1 k-point): 40 s on 16 vCPUs (AMD EPYC).", "Our DFT code, r²SCAN single point with band energies (16 atoms, 81 k-points, bands at 4 k-points): 11 s on 4 vCPUs (AMD EPYC).", "Our DFT code, r²SCAN DFPT Γ-point phonons, permittivity and Born charges with their ground state (16 atoms, 50 k-points, further k-points of its own for the field's response): 51 s on 16 vCPUs (AMD EPYC).", "pydefect, finite-size charge corrections, 10 runs: 2 s each on 4 vCPUs, summing to 20 s.", "Its runs, timed or not, include those on the perfect crystal, and the semilocal search for the defect's structures."]}}